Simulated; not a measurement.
{"material": "amorphous Ge₁₃Te₈₇", "family": "selector and phase-change alloys", "design": {"base": "Te", "second": "Ge", "second_percent": 13, "third": null, "third_percent": 0, "fourth": null, "fourth_percent": 0}, "nominal_atomic_percent": {"Ge": 13.0, "Te": 87.0}, "method": "One cell of this glass, which learned potentials quenched from the melt and DFT then relaxed. One cell's values scatter about the glass's. The melts were cooled under a load, which was chosen to bring six trial glasses near their measured densities. So fast a quench leaves more disorder than a real glass has, and the composition may really crystallise or unmix. VASP then calculated the cells in r²SCAN+rVV10 at one k-point, without spin. A cell counts as relaxed if no force is over 0.15 eV/Å. A learned potential proposes how the ions follow a strain or a field, and directions in which it slides are pinned. That can leave one cell's modulus a fifth too high. The moduli are Voigt's averages, an upper bound. Neighbours are counted within 0.4 Å of the sum of their covalent radii but not across four-membered rings, and their means are over the atoms. The mean bond length averages each kind of bond's median. The formation energy is from the elements' crystals and molecules, whose runs had their own cutoff and k-meshes, with no correction. The electrons' responses are plain r²SCAN's. The spectrum is of independent electrons on a finer mesh, with the empty bands raised by HSE06's shift. Tauc's line is fitted where α is 100,000 to 400,000 per cm. The index is at 1550 nm, from that spectrum alone. The index leaves out the defects' absorption, below the Tauc gap or under 0.25 eV in r²SCAN. A nearly gapless cell's index can be a fifth from the others'.", "check_against_measurements": {"summary": "Against measurements on chalcogenide films and glasses, this method's mean error, and its root-mean-square error in a change, were: density 3% low and 4% (32 cases, and 1 with no value); Young's modulus 14% low and 20% (32 cases); index 7% high and 11% (18 cases); dielectric constant κ 4% high and 24% (8 cases, and 2 with no value); Tauc gap 22% low and 29% (27 cases). Over amorphous materials of all sorts, they were 1% high and 2% for 50 bond lengths, and 1% high and 13% for 53 coordination numbers. Between like materials the Tauc gap did no better than predicting no change. There were too few cases to judge dielectric constant κ. No formation energy or thermal conductivity was compared.", "properties": {"density": {"bar": "met", "least_change_taken_as_resolved": "10%"}, "Young's modulus": {"bar": "missed, with an error in a change of 20%, against a bar of 13% and 44% for predicting no change", "least_change_taken_as_resolved": "22%"}, "refractive index": {"bar": "missed, with an error in a change of 11%, against a bar of 3.5% and 22% for predicting no change", "least_change_taken_as_resolved": "13%"}, "mean bond length": {"bar": "missed, with an error in a change of 2.7% among films, against a bar of 2% and 22% for predicting no change", "least_change_taken_as_resolved": "4%"}, "mean coordination number": {"bar": "missed, with an error in a change of 13% (15% among films), against a bar of 10% and 69% for predicting no change", "least_change_taken_as_resolved": "17%"}}, "failed": {"Tauc gap, between like materials": "an error in a change of 29%, against a bar of 9% and 24% for predicting no change"}}, "atoms_in_the_cell": {"Ge": 13, "Te": 87}, "density_g_per_cm3": 5.586, "youngs_modulus_gpa": 20.237, "mean_coordination": 2.48, "mean_bond_length_angstrom": 2.779, "formation_energy_ev_per_atom": 0.102, "bulk_modulus_gpa": 16.546, "shear_modulus_gpa": 7.807, "failures": [], "structure_from_the_learned_potential": {"cubic_cell_side_angstrom": 15.246, "positions_angstrom": {"Ge": [[2.191, 14.023, 5.51], [12.006, 10.287, 13.033], [2.585, 2.062, 1.157], [0.226, 1.729, 12.712], [9.779, 8.941, 4.466], [14.821, 15.163, 1.988], [7.51, 1.533, 13.613], [13.68, 0.34, 5.484], [7.461, 5.118, 9.461], [5.119, 11.714, 3.325], [7.642, 13.558, 0.292], [2.989, 4.887, 7.155], [12.789, 1.908, 10.388]], "Te": [[4.383, 11.369, 14.696], [14.061, 13.408, 13.695], [11.926, 7.458, 4.665], [14.978, 6.772, 13.684], [12.387, 1.95, 3.864], [9.905, 3.93, 2.551], [2.845, 2.943, 8.884], [7.817, 7.235, 4.403], [5.353, 7.305, 13.126], [2.887, 7.84, 1.375], [8.733, 6.772, 0.254], [2.797, 10.639, 1.594], [3.549, 14.956, 1.862], [6.396, 3.916, 13.809], [8.483, 1.663, 11.148], [6.987, 3.634, 2.157], [8.329, 14.93, 2.413], [5.645, 7.584, 0.866], [4.753, 1.409, 7.534], [13.967, 6.086, 8.508], [13.373, 14.648, 9.927], [9.495, 1.356, 0.078], [13.589, 4.209, 6.04], [9.786, 13.668, 14.028], [3.812, 0.621, 4.669], [14.541, 8.013, 10.633], [12.085, 6.109, 13.907], [8.652, 1.634, 5.578], [12.093, 13.636, 6.234], [14.161, 10.209, 1.057], [3.245, 4.315, 4.618], [13.371, 10.005, 4.462], [11.267, 1.702, 12.538], [10.984, 8.401, 0.646], [8.319, 7.473, 12.758], [10.776, 14.556, 8.433], [13.135, 10.2, 7.317], [0.38, 2.332, 2.576], [5.923, 9.588, 4.822], [0.264, 11.455, 10.567], [1.061, 14.405, 7.824], [15.13, 13.688, 4.179], [4.199, 7.073, 4.621], [15.183, 5.794, 4.384], [5.896, 14.754, 13.949], [6.343, 3.188, 4.877], [1.101, 13.987, 0.258], [1.253, 6.869, 7.406], [3.478, 11.745, 5.638], [15.2, 10.69, 13.543], [0.062, 1.702, 7.006], [9.725, 10.372, 6.649], [12.218, 12.107, 0.432], [11.121, 5.267, 9.743], [13.54, 6.011, 2.157], [2.43, 2.614, 13.793], [9.87, 10.491, 2.37], [6.384, 11.381, 8.113], [1.064, 10.205, 4.727], [9.735, 12.281, 10.327], [7.812, 7.785, 9.505], [13.499, 1.373, 14.335], [14.79, 3.48, 10.922], [9.273, 11.051, 12.882], [11.316, 2.819, 8.433], [8.572, 4.559, 11.988], [0.657, 10.46, 7.633], [6.883, 11.047, 0.71], [4.255, 9.797, 9.278], [3.669, 0.604, 11.493], [6.928, 13.107, 10.191], [12.184, 14.876, 2.182], [2.096, 7.488, 10.466], [12.533, 11.096, 10.43], [7.486, 14.596, 6.533], [4.111, 14.197, 9.296], [5.042, 5.73, 10.484], [2.428, 7.997, 13.278], [4.126, 4.138, 1.347], [10.216, 7.938, 8.099], [7.661, 12.821, 4.348], [11.537, 7.814, 11.825], [9.838, 5.197, 4.994], [0.717, 14.65, 11.562], [4.974, 6.571, 7.463], [3.284, 11.789, 10.948], [0.099, 4.823, 0.384]]}}, "structure_relaxed_by_dft": {"cubic_cell_side_angstrom": 15.299, "positions_angstrom": {"Ge": [[2.184, 14.274, 5.521], [11.884, 9.842, 13.724], [2.638, 2.091, 1.12], [0.185, 2.051, 12.728], [9.665, 8.946, 4.455], [14.947, 15.286, 2.021], [7.635, 1.518, 13.549], [13.62, 0.415, 5.569], [7.234, 5.082, 9.373], [5.356, 11.885, 3.334], [7.794, 13.583, 0.274], [2.735, 5.0, 7.361], [12.874, 1.89, 10.234]], "Te": [[4.34, 11.49, 14.835], [14.118, 13.201, 13.931], [11.633, 7.227, 4.634], [14.88, 6.725, 13.689], [12.537, 2.075, 3.793], [9.895, 4.03, 2.231], [2.662, 2.876, 8.928], [7.483, 7.495, 4.318], [5.312, 7.414, 13.264], [2.958, 8.05, 1.399], [8.672, 6.715, 0.093], [2.957, 10.793, 1.833], [3.606, 15.071, 1.841], [6.408, 3.842, 13.695], [8.52, 1.635, 11.054], [6.843, 3.576, 1.966], [8.492, 15.02, 2.353], [5.724, 7.75, 0.831], [4.661, 1.529, 7.534], [13.789, 6.178, 8.297], [13.453, 14.608, 9.795], [9.647, 1.304, 15.234], [13.665, 4.293, 5.989], [9.962, 13.635, 14.078], [3.821, 0.848, 4.748], [14.289, 8.0, 10.749], [12.04, 5.931, 13.903], [8.656, 1.647, 5.576], [11.495, 14.167, 5.926], [14.462, 9.885, 1.162], [3.038, 4.394, 4.846], [13.684, 9.677, 4.365], [11.402, 1.723, 12.441], [11.02, 8.172, 0.58], [8.155, 7.475, 12.62], [10.869, 14.253, 8.631], [13.16, 10.396, 7.073], [0.505, 2.387, 2.609], [5.83, 9.722, 4.947], [0.824, 11.56, 10.884], [1.071, 14.482, 7.849], [15.141, 13.837, 4.242], [4.025, 7.021, 4.691], [15.239, 5.85, 4.234], [6.04, 14.82, 14.03], [6.576, 3.368, 4.808], [1.149, 14.008, 0.339], [0.997, 7.01, 7.419], [3.568, 12.066, 5.665], [0.545, 10.762, 13.72], [0.073, 1.69, 7.098], [9.862, 10.357, 6.661], [12.537, 11.779, 0.547], [10.987, 5.083, 9.73], [13.323, 5.788, 2.226], [2.366, 2.928, 13.896], [9.908, 10.44, 2.317], [6.43, 11.474, 8.263], [1.215, 10.351, 4.926], [10.128, 11.857, 10.489], [7.724, 7.766, 9.451], [13.526, 1.925, 14.381], [14.839, 3.599, 10.721], [9.431, 10.905, 13.176], [11.425, 2.731, 8.21], [8.566, 4.521, 11.827], [0.628, 10.616, 7.636], [6.887, 11.104, 0.711], [4.388, 9.85, 9.46], [3.404, 0.338, 11.614], [7.575, 13.034, 10.223], [12.305, 15.136, 2.071], [1.889, 7.788, 10.683], [13.389, 10.713, 10.38], [7.378, 14.672, 6.425], [4.409, 14.078, 9.556], [4.864, 5.715, 10.53], [2.242, 8.138, 13.498], [4.071, 4.214, 1.543], [10.175, 7.891, 8.1], [7.962, 12.903, 4.315], [11.242, 7.557, 11.801], [9.599, 5.122, 4.73], [0.631, 14.947, 11.733], [4.73, 6.648, 7.732], [3.838, 11.891, 11.285], [0.098, 4.99, 0.513]]}}, "run_times": ["melt and quench on a learned NEP in LAMMPS, and an anneal on PET-MAD-S 1.6, 6 runs (100 atoms): 631 to 762 s each on 4 vCPUs (AMD EPYC, Intel Xeon).", "r²SCAN+rVV10 relaxation in VASP, 6 runs (100 atoms): 1,073 to 3,119 s each on 16 vCPUs (AMD EPYC, Intel Xeon).", "r²SCAN response to a field in VASP, 3 runs (100 atoms): 1,864 to 11,596 s each on 16 vCPUs (AMD EPYC, Intel Xeon).", "r²SCAN+rVV10 force constants in VASP, 3 runs (100 atoms): 882 to 996 s each on 16 vCPUs (AMD EPYC).", "r²SCAN+rVV10 elastic constants in VASP, 6 runs (100 atoms): 1,196 to 1,929 s each on 16 vCPUs (AMD EPYC, Intel Xeon).", "HSE06 levels in VASP, 4 runs (100 atoms): 201 to 364 s each on 16 vCPUs (AMD EPYC, Intel Xeon).", "r²SCAN optical spectrum in VASP, 4 runs (100 atoms): 450 to 952 s each on 16 vCPUs (AMD EPYC, Intel Xeon).", "r²SCAN response to a field in VASP, with no result: 151 s on 16 vCPUs (AMD EPYC)."]}